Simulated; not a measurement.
{"formula": "MgAgGa14", "space_group": "P4/mmm", "property": "optical response and colour of a metal", "method": {"name": "r²SCAN", "program": "dft", "known_error": "In our tests on 21 metals, its reflectance near 633 nm missed the measured one by 4 percentage points in the median, but by 19 to 28 in copper, TiN and AuAl₂, and in an earlier test by 38 in VN."}, "notes": ["The spectrum is that of independent particles, without local fields or spin–orbit coupling. The free electrons' damping isn't calculated, but taken as 0.1 eV. The transitions between bands are smeared by 0.1 eV, and their lifetimes, which would smooth peaks and dips, are left out.", "A reflectance is a flat surface's at normal incidence, and the colour is that of its mirror reflection in daylight. They and ε are means over polarisations. The film is free-standing and has that mean ε, and the sunlight is AM1.5G. The sphere is far smaller than the wavelength, and a value for a range is a mean over photon energy.", "The lowest plasmon is taken as the first energy at which ε₁ rises through zero with an ε₂ under 2, or under 5 if that zero is sharp. The strongest peak of energy loss can lie far higher. Over 8 eV ε₁ often grazes zero, so the plasmon can be many eV wide, and another zero could have counted. Its energy hasn't been tested against measurement."], "values": {"unscreened_plasma_energy_of_free_electrons_eV": 8.33, "least_unscreened_plasma_energy_over_polarisations_eV": 7.63, "polarisation_of_plasmon_and_onset": "across c", "lowest_plasmon_eV": 13.63, "interband_onset_eV": null, "reflectance_percent": {"450 nm": 91, "550 nm": 91, "633 nm": 91, "650 nm": 91}, "permittivity_at_633_nm": {"ε1": -55, "ε2": 21}, "interband_ε2": {"0.5 eV": 256, "0.75 eV": 182, "1 eV": 119, "1.25 eV": 79, "1.5 eV": 45, "2 eV": 19, "3 eV": 6.0, "5 eV": 1.4}, "plasmonic_quality_−ε1/ε2_at_633_nm": 2.7, "colour_CIELAB": {"L*": 96, "a*": 0, "b*": 0, "C*": 0}, "sunlight_absorbed_by_an_opaque_piece_percent": 9, "daylight_through_a_10_nm_film_percent": 9, "width_of_hyperbolic_range_eV": 0.0, "absorption_of_a_small_sphere_in_water_um2_per_um3": {"400 to 700 nm": 2.6, "700 to 1350 nm": 0.68}, "mean_interband_ε2_from_800_to_2500_nm": 128}, "structure": {"cell": {"a": 5.866, "c": 8.257}, "sites": [["Mg", "1a", 0, 0, 0], ["Ag", "1c", 0.5, 0.5, 0], ["Ga", "1b", 0, 0, 0.5], ["Ga", "1d", 0.5, 0.5, 0.5], ["Ga", "2e", 0, 0.5, 0.5], ["Ga", "2f", 0, 0.5, 0], ["Ga", "8r", 0.2518, 0.2518, 0.2484]], "relaxed_in": "r²SCAN", "starting_structure": "a calculated one from the Alexandria database"}, "ground_state": {"method": "r²SCAN", "program": "dft", "energy_above_hull_meV_per_atom": 125, "magnetic_order": "none"}, "notes_on_the_results": {"notes": ["The free electrons' plasma energy is 8.33 eV (8.7 across c and 7.6 along c). The plasmon is given for light polarised across c, where the crystal conducts best. With the transitions between bands, the lowest plasmon lies at 13.63 eV, where that polarisation's ε₁ rises through zero and ε₂, with the free electrons' part, is 0.12.", "For light polarised across c, the ε₂ of the transitions between bands is already over 1 at 0.3 eV, the lowest energy that is looked at, so no onset is given. A clear window, in which it stays under 1 just above the plasmon, is looked for only where the plasmon lies under 5 eV.", "The absorption of a small sphere of it in water has no strong, clear peak between 0.5 and 5 eV, but rises to 34 μm² per μm³ by 5 eV. The sphere's plasmon needs ε₁ near −3.5 and a small ε₂."]}, "run_times": {"this_property": ["r²SCAN single point with independent-particle optics (16 atoms, 216 k-points, 193 bands, k·p interpolation between the k-points): 6.7 min on 4 vCPUs (Intel Xeon)."]}}